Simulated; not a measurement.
{"formula": "Ag2SnGeS4", "space_group": "Pmn2_1", "property": "point defect", "of": {"defect": "Ge vacancy"}, "method": {"name": "r²SCAN supercell at one k-point, searched from several starting structures in PBEsol, corrected for its size, and set against HSE06's band edges", "program": "VASP 6.6.1, with our DFT code for the band edges and the permittivity, and pydefect 0.10.1 for the correction"}, "notes": ["Charges from +2 to −4 were calculated, in a supercell of 64 atoms whose images lie 12.5 Å apart. There, at one mean-value k-point, away from Γ, VASP relaxed 49 defect structures with PBEsol, and then, with r²SCAN, the best at each charge that the defect held. A relaxation stops, often at its first step in the second functional, once it is predicted to gain under 4 meV more in the first or 8 meV in the second, and that gain is counted. One that runs out of steps may have up to 50 meV left. The size correction (after Kumagai and Oba) uses a static permittivity of 10 to 25 by axis.", "At a charge of −2 or above, the vacancy's holes can bond the anions around it in many ways. So further starting structures brought those anions together, or moved one towards the empty site. The most promising new structures, if any, were also relaxed in r²SCAN, and count where it finds them clearly lower. A still lower one isn't ruled out.", "The remaining notes are on the crystal's structure and ground state.", "r²SCAN puts Cu's and Ag's filled d levels too high, so such a compound's gap is typically 0.6 to 1.1 eV too narrow, and can close."], "caution": "Some of these results are doubtful; see the notes after them.", "structure": {"cell": {"a": 9.177, "b": 6.549, "c": 6.229}, "sites": [["Ag", "4b", 0.2464, 0.2007, 0], ["Sn", "2a", 0, 0.7357, 0.0324], ["Ge", "2a", 0, 0.3385, 0.4964], ["S", "2a", 0, 0.347, 0.1324], ["S", "2a", 0, 0.663, 0.6123], ["S", "4b", 0.2037, 0.1863, 0.5945]], "relaxed_in": "r²SCAN", "starting_structure": "a calculated one from the Alexandria database"}, "values": {"host_band_gap_eV": 2.19, "stable_charges": [2, 1, 0, -2, -4], "transition_levels": [{"charges": "+2/+1", "above_valence_band_eV": 0.56, "below_conduction_band_eV": 1.63}, {"charges": "+1/0", "above_valence_band_eV": 0.56, "below_conduction_band_eV": 1.63}, {"charges": "0/-2", "above_valence_band_eV": 0.82, "below_conduction_band_eV": 1.38}, {"charges": "-2/-4", "above_valence_band_eV": 1.56, "below_conduction_band_eV": 0.63}], "formation_energy_with_fermi_level_at_valence_band_top_eV": {"+2": 1.58, "+1": 2.14, "0": 2.71, "-1": 3.76, "-2": 4.34, "-3": 6.11, "-4": 7.46}, "formation_energy_with_fermi_level_in_mid_gap_eV": 2.15, "growth_for_these_energies": {"favours_the_defect": "most", "chemical_potentials_from_elements_at_0_K_eV": {"Ge": -0.28}, "in_equilibrium_with": ["the phases into which the crystal would decompose, in its place", "solid SnS from the Materials Project", "solid Ag₂GeS₃ from our own calculations", "solid Sn₂S₃ from the Materials Project", "solid Ag₈GeS₆ from the Materials Project"]}, "opposite_growth": {"chemical_potentials_from_elements_at_0_K_eV": {"Ge": -0.15}, "in_equilibrium_with": ["the phases into which the crystal would decompose, in its place", "elemental Ag", "solid SnS from the Materials Project", "solid SnGeS₃ from the Materials Project", "solid Ag₂GeS₃ from our own calculations"], "adds_to_formation_energy_eV": 0.13}, "unpaired_electrons": {"+2": 0, "+1": 1, "0": 0, "-2": 0, "-4": 0}}, "ground_state": {"method": "r²SCAN", "program": "our DFT code", "energy_above_hull_meV_per_atom": 11, "magnetic_order": "none"}, "notes_on_the_results": {"notes": ["Aligned by the mean electrostatic potential, HSE06's valence-band top lies 0.27 eV below r²SCAN's, and its conduction-band bottom 0.15 eV above r²SCAN's, whose gap is 1.77 eV with the supercell's settings. These values leave out spin–orbit coupling, which narrows the ground state's gap by 0.02 eV. Unless it is said below, a deep level stays put while those edges move, so its depth changes by that edge's shift.", "The level (0/−2) takes more than one electron at once (negative U), and there the charge −1 lies 0.24 eV higher. The level (−2/−4) takes more than one electron at once (negative U), and there the charge −3 lies 0.21 eV higher.", "At a charge of −4, its 4 nearest S (at first 2.21 to 2.27 Å away) move about 0.05 Å inwards. At a charge of −2, its 4 nearest S (at first 2.21 to 2.27 Å away) move by up to 0.4 Å outwards and 0.2 Å inwards. At a charge of 0, one S atom nearby moves 2.1 Å, into the empty site, and then has 2 S at 2.07 Å. At a charge of +1, with one unpaired electron and 56% of the atoms' spin on two S, one S atom nearby moves 2.1 Å, into the empty site, and then has 2 S at 2.03 to 2.08 Å. At a charge of +2, one S atom nearby moves 1.8 Å towards the site, and then has 2 S at 2.03 to 2.09 Å, while one other S atom moves 1.4 Å towards the site, and 4 atoms have between them formed 3 S–S bonds of 2.03 to 2.09 Å.", "These energies put the crystal 11 meV per atom above its competing phases of other formulas, which is within the functional's error, so it is taken as level with them, which narrows the chemical potentials' range or fixes them.", "At a charge of 0 the defect can capture an electron from the conduction-band bottom, which frees 1.13 eV. Its luminescence isn't settled, since with the atoms held the charge of −1 didn't stay on the defect, so these numbers are only for information. The atoms then rearrange, by 24.7 amu^½ Å in mass-weighted distance, and give 1.07 eV to phonons, so the emission peaks at 0.06 eV. An atom moves by 1.5 Å or more, so that distance is too long if a like site lies nearer. By the forces that set off that motion, the phonons' mean energy is 14 meV, and so the Huang–Rhys factor is 75. That makes the band 0.29 eV wide at half its height in the cold, and 0.56 eV at 300 K. The two states' parabolas cross 0.00 eV up, which is the classical barrier to capture without light. Any error in HSE06's gap passes into these energies. This capture is at the level (0/−1), 1.06 eV above the valence-band top and 1.13 eV below the conduction-band bottom. That isn't among the levels above, since the state at a charge of −1 misses being stable by 0.24 eV where it comes nearest. In that state, with one unpaired electron and 48% of the atoms' spin on one S and one Sn, its 4 nearest S (at first 2.21 to 2.27 Å away) move by up to 0.4 Å inwards, and two S have formed a bond of 2.07 Å.", "With the Fermi level less than 0.33 eV below the conduction-band bottom its energy is below zero, so it would form until it had pushed the Fermi level back.", "The size correction reaches 2.3 eV, so the energy at a charge of −4 is less sure. The charge +1 is stable by only 0.01 eV, which is within this method's error, so it may not be stable at all. Only the nearest neighbours are listed, so longer bonds may be left out."], "on_the_method": {"known_error": "This sort of defect wasn't checked systematically, but donors' levels deeper than 0.1 eV were 0.4 eV from measured ones on average, and anion vacancies' 0.6 eV; formation energies were 0.5 eV off for Schottky and Frenkel pairs, nearly all in halides, and a like calculation of neutral oxygen vacancies was 0.8 eV off."}}, "run_times": {"this_property": ["Our DFT code, r²SCAN single point (16 atoms, 24 k-points): 12 s on 4 vCPUs (AMD EPYC).", "Our DFT code, HSE06 single point with band energies (16 atoms, 24 k-points, bands at 9 k-points): 3.4 min on 16 vCPUs (AMD EPYC).", "Our DFT code, r²SCAN single point with band energies (16 atoms, 64 k-points, bands at 4 k-points): 21 s on 4 vCPUs (Intel Xeon).", "Our DFT code, r²SCAN DFPT Γ-point phonons, permittivity and Born charges with their ground state (16 atoms, 36 k-points, 567-point k-mesh for the density and further k-points of its own for the field's response): 5.6 min on 16 vCPUs (AMD EPYC).", "pydefect, finite-size charge corrections, 47 runs: 2 to 4 s each on 4 vCPUs (AMD EPYC), summing to 1.8 min.", "Its runs, timed or not, include those on the perfect crystal, and any on an element, but not those behind its hull of competing phases."]}}